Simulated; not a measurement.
{"material": "amorphous SiO₂/largely crystalline HfO₂ with an oxide layer of 50% Ho and 50% Tl", "family": "dipole layers between amorphous silica and largely crystalline hafnia", "design": {"dopant": "Ho", "codopant": "Tl", "share": 50}, "added_cations_1e14_per_cm2": {"Ho": 3.63, "Tl": 3.63}, "method": "Learned potentials made this structure. NEP89 quenched the two films, and PET-MAD relaxed them, and then, with every mass set to 25 u, melted the middle of the stack at 5000 K, held it at 3200 K for 4.5 ps, cooled it to 1400 K in 9 ps and then to 100 K, and relaxed it. r²SCAN in our DFT code at 500 eV (PAW, Γ point, dipole correction) then relaxed it for up to 12 steps, towards 0.12 eV/Å. Atoms tagged 0 stayed where the potentials put them, and those tagged 2 moved as one body. The undoped stacks' and crystalline oxides' values were calculated beforehand in our DFT code, with the same PAW files. A threshold shift is the vacuum step of a blank, which is the same stack with a layer of HfO₂, less this stack's. The learned potential is poor for open 4f shells, so it melted Y in place of Ho, and only the DFT relaxation tells the two apart. There Ho is trivalent, with its 4f electrons held in the core, so their levels are left out of the gap.", "check_against_measurements": "This method missed its check: for six elements, differences between mean shifts were 0.32 V off, where 0.25 was allowed and predicting no change gives 0.44. That supports a large change's direction, and not its size. The other quantities are unchecked. No measured shift was compared for Ho. No measured shift was compared for Tl.", "limits": "There is no silicon channel, gate metal or fixed charge, and the layer was put at the interface by hand. The potentials have no explicit long-range electrostatics. PET-MAD's energies favour large dipoles more than r²SCAN's do, so it probably exaggerates differences between layers. The slab's free faces can set its gap. The melt's height is fixed by an assumed volume for each oxide, which the added thickness mostly repeats.", "note": "This is one small glass. Its step scatters from glass to glass by 0.6 to 1.2 V, depending on the layer, so only the mean of many is a prediction. A state's shares are as our DFT code divides it among the atoms, and another division would give other shares.", "caution": "Some of these results are doubtful; see the notes after them.", "zero_of_the_shifts": "The blank only adds HfO₂ to HfO₂, which should shift nothing, yet its vacuum step lies 0.26 ± 0.05 V from that of the stack with no layer, for an unknown cause. So the zero of these shifts is unsure by about that much, and those from the blank were mostly more negative than the measured ones.", "threshold_shift_of_all_cells_V": {"mean": -0.807, "standard_error": 0.076, "cells": 126, "mean_from_the_stack_with_no_layer": -0.536}, "r2SCAN": {"vacuum_step_hafnia_less_silica_eV": 1.139, "slab_gap_eV": 2.529, "highest_filled_state_shares": {"O": 0.58, "Si": 0.0, "Hf": 0.04, "Tl": 0.37, "Ho": 0.0}, "lowest_empty_state_shares": {"O": 0.63, "Si": 0.34, "Hf": 0.0, "Tl": 0.01, "Ho": 0.02}, "threshold_shift_V": -2.698, "largest_force_left_eV_per_angstrom": 2.664, "dopants": {"Ho": {"effective_coordination_number": 4.57, "oxygen_bond_angstrom": 2.184, "share_of_its_oxygens_on_Si": 0.76, "share_of_its_oxygens_on_Hf": 0.35}, "Tl": {"effective_coordination_number": 3.23, "oxygen_bond_angstrom": 2.596, "share_of_its_oxygens_on_Si": 0.42, "share_of_its_oxygens_on_Hf": 0.58}}, "Si_O_Si_bridges": 39, "oxygens_on_one_Si": 17, "O_O_bonds": 0}, "structure_from_the_learned_potentials": {"cell_angstrom": [10.5, 10.5, 29.0], "elements": "O O Si O O O O Si Si O O Si O O O Si O O Si Si Si O O Si O O O Si O O Si Si O O O O O Si Si O O O Si Si O O Si O O Si O O O O O O O O O Si O Si Si O O O O Si Si O O Si O Hf O Hf O Hf Hf O O Hf Hf O O O O Hf O O O O O O O Hf O Hf O Hf O Hf O O Hf O O Hf O O O Hf O Hf O O O O O Hf O O O Hf O O O O Hf Hf O Hf Hf Hf O O O Hf O O O O O Hf Tl Tl O O O O Tl Ho Ho Tl Ho Ho O O O O", "tags": "0111010001010011100100100000110011000100101011101110101000011010111101111122111211212222112221121111121221112222222211111211121212211212222112221111111111111111", "positions_angstrom": [[2.293, 9.936, 7.063], [7.711, 0.638, 10.001], [1.578, 5.409, 16.572], [4.963, 6.846, 10.201], [10.026, 10.475, 7.268], [0.619, 6.316, 12.631], [7.614, 9.796, 5.96], [3.198, 8.731, 6.469], [0.568, 2.601, 8.536], [3.504, 2.955, 10.294], [9.346, 1.275, 5.171], [1.608, 0.428, 14.058], [1.461, 1.271, 8.544], [9.196, 4.045, 5.303], [5.808, 2.772, 12.331], [6.615, 5.773, 13.95], [4.354, 8.916, 12.477], [6.15, 9.936, 8.115], [1.002, 10.329, 7.963], [6.787, 3.801, 11.641], [3.392, 6.002, 7.345], [3.493, 7.612, 7.622], [7.084, 5.104, 12.518], [0.441, 7.893, 5.668], [5.853, 1.203, 6.153], [0.282, 7.858, 7.31], [1.754, 5.787, 7.412], [6.083, 5.442, 6.61], [5.814, 7.167, 13.6], [5.068, 0.182, 10.31], [0.398, 6.431, 8.12], [9.341, 2.633, 6.092], [6.205, 4.416, 10.172], [2.54, 5.389, 10.79], [2.081, 8.043, 5.397], [0.166, 2.857, 6.994], [4.703, 9.292, 5.987], [2.793, 4.213, 9.722], [6.062, 10.117, 6.499], [10.09, 9.16, 5.087], [3.289, 6.554, 13.016], [6.029, 2.026, 8.614], [2.05, 6.409, 12.004], [9.2, 10.286, 5.863], [1.171, 9.368, 9.28], [1.342, 3.892, 9.082], [9.738, 9.814, 12.487], [9.614, 5.577, 7.525], [9.469, 0.816, 11.866], [5.603, 5.66, 9.436], [9.829, 2.219, 9.518], [6.267, 6.156, 8.054], [2.802, 1.139, 18.462], [4.55, 5.86, 6.144], [0.625, 9.806, 13.333], [10.116, 6.56, 5.157], [7.469, 5.895, 5.837], [5.995, 3.833, 6.614], [8.076, 2.392, 7.072], [6.265, 0.575, 9.3], [2.177, 10.312, 15.47], [9.087, 5.544, 5.948], [8.808, 1.674, 10.655], [3.85, 4.76, 8.315], [9.949, 8.842, 11.169], [2.042, 7.898, 11.126], [7.954, 6.187, 14.722], [0.649, 8.258, 10.335], [6.465, 2.39, 7.096], [8.151, 3.025, 11.234], [0.273, 6.819, 9.651], [4.278, 7.725, 13.601], [6.433, 4.428, 20.221], [8.012, 0.253, 19.672], [4.69, 0.497, 21.903], [8.182, 1.759, 23.482], [5.982, 6.895, 19.708], [1.39, 5.975, 19.824], [4.785, 3.93, 16.307], [6.428, 2.91, 23.911], [4.314, 9.365, 17.833], [2.686, 8.764, 16.665], [9.929, 4.344, 22.38], [1.277, 9.641, 17.981], [4.69, 5.747, 21.898], [9.936, 0.468, 23.856], [1.179, 0.502, 21.899], [4.684, 7.006, 23.479], [0.662, 2.035, 19.163], [8.385, 7.426, 18.574], [9.938, 8.16, 23.909], [8.186, 8.475, 22.096], [4.687, 8.474, 22.091], [10.256, 8.232, 16.167], [2.708, 0.816, 12.962], [4.683, 1.759, 23.482], [9.959, 4.878, 20.241], [4.599, 5.26, 19.541], [0.827, 1.72, 14.604], [6.798, 3.117, 18.582], [6.347, 1.098, 18.753], [1.18, 1.76, 23.481], [8.18, 4.642, 18.295], [1.179, 3.226, 22.09], [1.182, 7.01, 23.476], [3.016, 9.624, 20.317], [4.023, 1.955, 16.118], [9.961, 3.482, 18.624], [6.439, 0.469, 23.854], [4.682, 3.221, 22.087], [2.932, 5.717, 23.841], [9.935, 9.596, 22.383], [8.178, 5.752, 21.899], [2.931, 4.34, 22.377], [8.18, 3.225, 22.092], [1.174, 5.75, 21.896], [10.136, 2.875, 16.754], [2.273, 6.847, 16.86], [6.426, 9.52, 20.272], [4.661, 8.522, 19.737], [3.338, 6.944, 19.558], [2.933, 8.157, 23.907], [0.952, 4.961, 18.061], [4.573, 1.136, 17.816], [0.419, 7.537, 19.426], [6.433, 5.717, 23.855], [9.937, 9.966, 20.161], [6.433, 8.159, 23.913], [9.926, 8.626, 18.038], [6.438, 9.592, 22.385], [8.19, 0.501, 21.901], [1.364, 0.26, 19.695], [7.95, 5.984, 19.769], [6.431, 4.344, 22.382], [8.614, 10.169, 17.881], [9.93, 2.911, 23.909], [2.933, 0.468, 23.85], [8.184, 7.007, 23.483], [2.932, 2.908, 23.907], [4.713, 3.158, 18.512], [3.87, 8.232, 15.053], [1.185, 8.476, 22.085], [9.929, 5.718, 23.851], [2.936, 9.592, 22.382], [8.578, 1.207, 15.912], [6.546, 9.83, 14.205], [8.663, 9.072, 13.391], [2.642, 4.187, 16.279], [5.555, 4.834, 14.714], [2.877, 4.509, 20.283], [9.845, 3.684, 14.141], [1.705, 2.043, 16.634], [4.165, 1.627, 11.78], [6.535, 7.417, 16.799], [9.877, 7.144, 14.411], [4.035, 8.719, 10.468], [0.478, 5.511, 15.422], [6.549, 2.942, 16.636], [8.478, 2.229, 19.381], [5.074, 5.456, 17.579]]}, "structure_after_r2SCAN": {"cell_angstrom": [10.5, 10.5, 29.0], "elements": "O O Si O O O O Si Si O O Si O O O Si O O Si Si Si O O Si O O O Si O O Si Si O O O O O Si Si O O O Si Si O O Si O O Si O O O O O O O O O Si O Si Si O O O O Si Si O O Si O Hf O Hf O Hf Hf O O Hf Hf O O O O Hf O O O O O O O Hf O Hf O Hf O Hf O O Hf O O Hf O O O Hf O Hf O O O O O Hf O O O Hf O O O O Hf Hf O Hf Hf Hf O O O Hf O O O O O Hf Tl Tl O O O O Tl Ho Ho Tl Ho Ho O O O O", "tags": "0111010001010011100100100000110011000100101011101110101000011010111101111122111211212222112221121111121221112222222211111211121212211212222112221111111111111111", "positions_angstrom": [[2.293, 9.936, 7.063], [7.78, 0.504, 9.899], [2.349, 5.207, 16.486], [5.125, 7.174, 10.199], [10.026, 10.475, 7.268], [1.093, 6.34, 12.744], [7.614, 9.796, 5.96], [3.198, 8.731, 6.469], [0.568, 2.601, 8.536], [3.517, 2.887, 10.193], [9.346, 1.275, 5.171], [2.242, 0.189, 13.751], [1.461, 1.271, 8.544], [9.196, 4.045, 5.303], [5.808, 2.987, 12.242], [7.332, 5.552, 13.942], [5.314, 8.878, 12.692], [6.15, 9.936, 8.115], [1.002, 10.329, 7.963], [6.978, 3.831, 11.603], [3.392, 6.002, 7.345], [3.493, 7.612, 7.622], [7.743, 4.906, 12.497], [0.441, 7.893, 5.668], [5.853, 1.203, 6.153], [0.282, 7.858, 7.31], [1.754, 5.787, 7.412], [6.083, 5.442, 6.61], [6.402, 6.834, 13.61], [5.148, 0.411, 10.427], [0.398, 6.431, 8.12], [9.341, 2.633, 6.092], [6.391, 4.693, 10.268], [2.737, 5.352, 10.748], [2.081, 8.043, 5.397], [0.166, 2.857, 6.994], [4.703, 9.292, 5.987], [2.852, 4.188, 9.638], [6.062, 10.117, 6.499], [10.09, 9.16, 5.087], [3.79, 6.683, 12.732], [6.029, 2.026, 8.614], [2.424, 6.436, 11.914], [9.2, 10.286, 5.863], [1.075, 9.384, 9.279], [1.345, 3.883, 9.108], [9.935, 9.749, 12.567], [9.614, 5.577, 7.525], [9.514, 0.687, 11.837], [5.819, 5.974, 9.563], [9.852, 2.159, 9.505], [6.267, 6.156, 8.054], [3.441, 0.879, 18.075], [4.55, 5.86, 6.144], [0.921, 9.936, 13.26], [10.116, 6.56, 5.157], [7.469, 5.895, 5.837], [5.995, 3.833, 6.614], [8.076, 2.392, 7.072], [6.287, 0.577, 9.302], [2.701, 10.116, 15.207], [9.087, 5.544, 5.948], [8.851, 1.513, 10.599], [3.85, 4.76, 8.315], [10.135, 8.694, 11.328], [2.243, 7.872, 11.012], [8.659, 5.981, 14.715], [0.772, 8.214, 10.342], [6.465, 2.39, 7.096], [8.095, 2.822, 11.108], [0.334, 6.793, 9.659], [4.957, 7.54, 13.571], [7.297, 4.291, 20.038], [8.786, 0.048, 19.516], [5.522, 0.303, 21.729], [9.014, 1.565, 23.308], [6.802, 6.75, 19.5], [2.212, 5.8, 19.658], [5.554, 3.667, 16.245], [7.26, 2.716, 23.737], [5.021, 9.169, 17.669], [3.206, 8.528, 16.553], [10.76, 4.15, 22.206], [2.088, 9.204, 18.114], [5.522, 5.552, 21.724], [10.767, 0.274, 23.682], [2.011, 0.308, 21.725], [5.516, 6.812, 23.305], [1.415, 1.807, 19.091], [9.095, 7.109, 18.063], [10.77, 7.965, 23.735], [9.018, 8.281, 21.922], [5.519, 8.279, 21.917], [11.354, 8.146, 16.121], [3.19, 0.051, 12.479], [5.515, 1.565, 23.308], [10.77, 4.512, 20.071], [5.433, 5.137, 19.468], [2.186, 1.813, 13.946], [7.565, 2.899, 18.481], [7.075, 0.883, 18.67], [2.012, 1.565, 23.307], [9.013, 4.377, 18.106], [2.011, 3.032, 21.916], [2.014, 6.816, 23.302], [3.878, 9.537, 20.152], [4.845, 1.682, 15.927], [10.773, 3.222, 18.418], [7.271, 0.274, 23.68], [5.514, 3.026, 21.913], [3.764, 5.523, 23.667], [10.767, 9.402, 22.209], [9.01, 5.558, 21.725], [3.763, 4.146, 22.203], [9.012, 3.031, 21.918], [2.006, 5.556, 21.722], [11.053, 2.582, 16.492], [3.003, 6.604, 16.952], [7.248, 9.312, 20.108], [5.476, 8.36, 19.572], [4.097, 6.805, 19.513], [3.764, 7.963, 23.733], [1.754, 4.684, 17.941], [5.312, 0.868, 17.678], [0.684, 7.022, 19.439], [7.265, 5.523, 23.681], [10.725, 9.706, 19.988], [7.264, 7.964, 23.739], [10.651, 8.372, 18.019], [7.27, 9.398, 22.211], [9.022, 0.307, 21.727], [2.16, 0.088, 19.576], [8.949, 5.785, 19.528], [7.263, 4.15, 22.208], [9.364, 9.876, 17.744], [10.762, 2.716, 23.735], [3.764, 0.273, 23.676], [9.016, 6.812, 23.309], [3.763, 2.714, 23.733], [5.46, 2.885, 18.348], [4.371, 7.891, 14.996], [2.017, 8.282, 21.911], [10.761, 5.524, 23.677], [3.768, 9.398, 22.208], [9.226, 1.038, 15.821], [6.854, 9.806, 14.561], [9.026, 9.006, 13.642], [3.426, 4.024, 16.08], [6.352, 4.542, 14.69], [3.674, 4.341, 20.094], [10.541, 3.562, 14.096], [2.583, 1.865, 16.26], [4.138, 1.864, 11.851], [7.141, 7.242, 16.725], [10.51, 7.008, 14.551], [4.172, 9.026, 11.039], [1.23, 5.354, 15.354], [7.353, 2.701, 16.533], [9.263, 1.984, 19.137], [5.862, 5.21, 17.477]]}, "notes_on_the_results": {"known_limit": "Where our DFT code holds a lanthanide's 4f shell in the core, it uses pslibrary's PAW files with an added f projector. That projector was set by agreement with VASP, so a repeat in VASP isn't wholly independent. "}, "run_times": ["melt and quench of 2 cells with the learned potential PET-MAD, 64 runs (160 atoms): 2,707 to 10,926 s each on 4 vCPUs (AMD EPYC, Intel Xeon).", "r²SCAN relaxation in our DFT code, 126 runs (160 atoms): 123 to 1,698 s each on 16 vCPUs (AMD EPYC, Intel Xeon).", "HSE06 single point in our DFT code, 4 runs (160 atoms): 469 to 783 s each on 16 vCPUs (AMD EPYC, Intel Xeon)."]}